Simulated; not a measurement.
{"formula": "CaWO4", "space_group": "I4_1/a", "property": "surface energy and band edges", "of": {"face": "(1 1 2)", "termination": "O, with O at 0.95 Å beneath it as cut"}, "method": {"name": "r²SCAN on a slab, with HSE06 for the band edges that are marked so", "program": "dft", "known_error": "In our tests on ten faces, ionisation energies were on average 0.4 eV off in HSE06 and 0.8 in r²SCAN, and up to 1.1 and 1.7 too low (MgO), and seven faces' affinities 0.3 and 0.4 eV off on average, and up to 0.9 and 1.2; the surface energy is untested."}, "notes": ["The band edges are the crystal's own, and leave out the face's states in the gap.", "The cut isn't flat, but goes round some atoms.", "The cut breaks 15.9 Ca–O (2.44 to 2.47 Å) bonds per nm², for the two new faces together.", "The slab is bare and stoichiometric. A learned potential (PET-OMat) chose its cut and starting positions, from which r²SCAN relaxed it, with its middle held. A reconstruction may have been missed.", "The values leave out spin–orbit coupling.", "The remaining notes are on the crystal's structure and ground state.", "In a wide-gap oxide of Ti, V, Nb, Ta, Mo or W, the gap in r²SCAN is typically 0 to 15% below the measured edge of absorption, by our tests."], "structure": {"origin_choice": 2, "cell": {"a": 5.243, "c": 11.341}, "sites": [["Ca", "4a", 0, 0.25, 0.125], ["W", "4b", 0, 0.25, 0.625], ["O", "16f", 0.1535, 0.0087, 0.711]], "relaxed_in": "r²SCAN", "starting_structure": "a calculated one from the Materials Project", "slab": {"atoms": 72, "thickness_A": 18.6, "surface_cell": {"a": 6.77, "b": 7.41, "gamma": 90.0}}}, "values": {"surface_energy_J_per_m2": 0.67, "ionisation_energy_eV": 7.91, "electron_affinity_eV": 3.31, "ionisation_energy_hse06_eV": 8.68, "electron_affinity_hse06_eV": 2.97, "gap_at_face_eV": 4.32, "filled_surface_states_above_valence_top_eV": 0.28, "tensile_surface_stress_averaged_over_directions_N_per_m": 0.7, "outer_atoms_move_out_from_slab_middle_A": {"O": -0.04}}, "ground_state": {"method": "r²SCAN", "program": "dft", "energy_above_hull_meV_per_atom": 0, "magnetic_order": "none"}, "notes_on_the_results": {"notes": ["The remaining notes are on the crystal's structure and ground state.", "The crystal's relaxation began in space group C2/c with 12 atoms in the primitive cell, and ended within 0.03 Å of the higher symmetry of space group I4_1/a.", "An estimate puts this formula's other structure higher. It rests on a stored DFT result in the DFT code's r²SCAN+rVV10, shifted by a fit to the scale of the DFT code's r²SCAN. Only the shift depends on a structure that a learned potential relaxed."]}, "run_times": {"this_property": ["The learned potential PET-OMat, first guess at the structure, which DFT may not use (12 atoms): 7 s on 4 vCPUs (Intel Xeon).", "The learned potential PET-OMat, screening and relaxations of candidate slabs, 3 runs (at most 128 atoms): from 1.7 min (1 face) to 11 min (12 faces) on 16 vCPUs (AMD EPYC), summing to 15 min.", "r²SCAN relaxation in a fixed cell, 8 runs (cell with vacuum): from 24 s (24 atoms, 16 k-points, 7 steps) to 2.3 min (60 atoms, 12 k-points, 5 steps) on 16 vCPUs, summing to 11 min.", "r²SCAN single point, 7 runs: from 5 s (12 atoms, 80 k-points) to 22 s (36 atoms, 6 k-points, cell with vacuum) on 4 vCPUs (AMD EPYC), summing to 81 s.", "r²SCAN single point, 8 runs (cell with vacuum): from 10 s (48 atoms, 4 k-points) to 91 s (60 atoms, 12 k-points) on 16 vCPUs, summing to 4.2 min.", "r²SCAN single point with band energies, 4 runs (cell with vacuum): from 21 s (36 atoms, 16 k-points, bands at 38 k-points) to 1.8 min (72 atoms, 9 k-points, bands at 20 k-points) on 16 vCPUs (AMD EPYC), summing to 4.8 min.", "r²SCAN single point with band energies, 2 runs (12 atoms, bands at 1 k-point): 2 s (32 k-points) and 3 s (4×4×4 k-mesh) on 4 vCPUs (AMD EPYC).", "HSE06 single point with band energies (12 atoms, 32 k-points, bands at 1 k-point): 18 s on 16 vCPUs (AMD EPYC).", "HSE06 single point, 4 runs (cell with vacuum): from 91 s (24 atoms, 9 k-points) to 8.8 min (48 atoms, 4 k-points) on 16 vCPUs, summing to 17 min.", "Together these used 14 vCPU-hours.", "These runs were for 4 cuts of its faces together."]}}